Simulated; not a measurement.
{"formula": "BiSb3Te6", "space_group": "R-3m", "property": "barrier to an ion's migration", "of": {"ion": "Te", "charge": -2, "mechanism": "vacancy", "path": "the easiest"}, "method": {"name": "HSE06 in a supercell, on paths from nudged elastic bands in the learned potential PET-MAD", "program": "The DFT code, with UPET 0.3.1 and ASE 3.30 for the paths", "known_error": "In our tests on 21 barriers of charged defects in insulators, nearly all of them vacancies, HSE06 missed the measured one by 0.16 eV on average and was too low in 17, where r²SCAN missed by 0.13 eV."}, "notes": ["The barrier is the least energy, above the lowest form of one isolated vacancy, at which the hops that were found join into an endless path. The energy to make the vacancy, its binding to other defects, and zero-point motion are left out.", "The potential's own figures come from structures that the learned potential PET-MAD relaxed and DFT didn't. The potential was trained on r²SCAN, and has no notion of charge.", "HSE06 samples the supercell's whole zone with a mesh of 4 k-points.", "The limiting hop is that of DFT's path, and needn't be the one that sets the potential's own barrier.", "An element's sites are numbered in the order in which the structure lists them.", "The search follows a limited number of forms and hops, and can miss a lower path.", "Fixed settings of the search for hops, unless a run says otherwise: BFGS relaxes the defect's forms to 0.015 eV/Å or for 150 steps, whichever comes first. Each hop is first relaxed halfway along, in up to 5 of the roomiest ways past the atoms in between. Only hops that may bear on a barrier, and a few more, get a band, by one of those ways. Another way gets one only if its middle lies below that band's top, so a lower way can be missed. A band starts with 5 to 9 images between its ends, and has springs of 1 eV/Å² and the improved tangent. FIRE moves it to 0.3 eV/Å or for 25 steps, and then, with its top image climbing and looser limits for the others, to 0.04 eV/Å or for 80 steps. A band that passes a resting place is split there. A top image that hasn't settled is then moved on its own, by BFGS. A hop is given up if its ends relax to other places, if over 0.12 eV/Å is left on its top image, or if an atom jumps over 2.2 Å between images. In a larger cell BFGS relaxes each form and saddle to 0.01 eV/Å or for 110 steps, with a saddle kept from moving along its band. Any band still running 120 minutes into the search is stopped, and so is any relaxation at 180 minutes.", "Fixed settings of DFT's correction of a hop: it takes up to 10 quasi-Newton steps, which start from the potential's force constants and move no atom over 0.2 Å. They end once the next is predicted to change the energy by under 0.02 eV, or 0.06 after the last that is allowed, and that change is added. A saddle whose first forces reach 0.15 eV/Å (rms) is also tested by a step off it, if any step is left. HSE06 takes its own such steps after the semilocal functional's, from that one's geometry and force constants wherever it has settled the cell.", "The values leave out spin–orbit coupling.", "The remaining notes are on the crystal's structure and ground state.", "The ground state's band edges weren't searched for again with spin–orbit coupling, so its gap with that may be too wide. The ground state's two gaps alone don't show whether spin–orbit coupling has inverted the bands.", "Without spin–orbit coupling, the gap in r²SCAN+rVV10 of a compound of Pb, Bi or Po can be far wider than the real one, as it is in PbTe and Bi₂Te₃.", "With spin–orbit coupling a gap in r²SCAN+rVV10 is usually too narrow, unless the bands are inverted, so it needn't be nearer the real one than the gap without."], "caution": "Some of these results are doubtful; see the notes after them.", "structure": {"cell": {"a": 8.628, "c": 31.106}, "sites": [["Bi", "6c", 0, 0, 0.3984], ["Sb", "18h", 0.1659, 0.8341, 0.9363], ["Te", "3a", 0, 0, 0], ["Te", "6c", 0, 0, 0.2162], ["Te", "9e", 0.5, 0, 0], ["Te", "18h", 0.1621, 0.8379, 0.1192]], "relaxed_in": "r²SCAN+rVV10", "starting_structure": "an ordered model of a disordered alloy, made by putting other elements into a structure from the Materials Project or the Crystallography Open Database and relaxing it with the learned potential PET-OMat"}, "values": {"barrier_eV": 0.93, "path_crosses_the_crystal": "in the ab plane", "hops_calculated_in_DFT": [{"between": "Te2 and Te4", "length_Å": 3.87, "saddle_above_the_lowest_form_eV": 0.88}, {"between": "Te4 and Te4", "length_Å": 3.91, "direction": "along ⟨−2 2 1⟩", "saddle_above_the_lowest_form_eV": 0.93}, {"between": "Te2 and Te4", "length_Å": 4.32, "direction": "along a", "saddle_above_the_lowest_form_eV": 1.07}], "energy_above_the_lowest_form_eV": {"Te2": 0.0, "Te1": 0.2, "Te4": 0.23, "Te3": 0.33}, "neighbours_of_the_moving_ion": {"at_the_limiting_saddle": "2 Bi at 2.94 Å and 2 Sb at 4.16 Å", "nearest_other_atom_there": "Te at 3.72 Å", "nearest_Bi_there_had_they_not_moved": "3.66 Å", "nearest_Bi_when_it_is_on_its_lattice_site": "1 at 3.06 Å"}, "by_the_learned_potential_alone": {"barrier_without_size_correction_eV": 1.19, "energies_along_the_limiting_hop_without_size_correction_eV": [0.16, 0.3, 0.79, 1.02, 1.03, 1.02, 0.77, 0.35, 0.16], "limiting_hop_bows_by_Å": 0.2}}, "ground_state": {"method": "r²SCAN+rVV10", "program": "dft", "energy_above_hull_meV_per_atom": 0, "magnetic_order": "none"}, "notes_on_the_results": {"notes": ["The supercell has 80 atoms and repeats every 14.4 Å, with the crystal's lattice held. The vacancy is made by removing Te²⁻, against a uniform background charge, so no polaron goes with it. The lattice is r²SCAN+rVV10's, and HSE06's own could give another barrier. Nothing is added to HSE06 for the dispersion forces that the ground state's method has. The potential has no notion of charge, so its own energies may be those of another charge.", "As the potential relaxes it in this supercell, without DFT, the vacancy is lowest at Te1. It is 0.01 eV higher at Te2, 0.16 eV higher at Te4 and 0.18 eV higher at Te3.", "The barrier isn't corrected for the strain between the defect and its periodic copies, which is often worth 0.1 eV. The potential's correction, from a cell of 320 atoms (22.5 Å), wasn't applied, since the potential misses HSE06's energy for a form or saddle here by over 0.2 eV.", "For comparison, r²SCAN+rVV10 by the DFT code puts the limiting saddle 0.97 eV above the same form of the vacancy, in the same supercell, where HSE06 has 0.93.", "On the vacancy as r²SCAN+rVV10 had relaxed it, HSE06 found forces of 0.13 eV/Å (rms), and took 2 steps, which moved atoms by up to 0.08 Å. On the saddle as r²SCAN+rVV10 had relaxed it, HSE06 found forces of 0.14 eV/Å (rms), and took 2 steps, which moved atoms by up to 0.12 Å.", "Of 16 candidate hops, the potential has a finished band for 11. With no correction for the cell's size, it has the limiting hop's top at 1.03 eV. The lowest hops that this calculation left to the potential are one from Te4 to Te4, of 4.43 Å along a, with its top at 1.60 eV; one from Te4 to Te4, of 4.19 Å along a, at 1.60 eV; one from Te2 to Te3, of 4.41 Å, at 1.76 eV. Those with no finished band include one from Te2 to Te1, of 6.17 Å, whose roughly relaxed middle lies at 1.92 eV.", "HSE06's barrier was sought only for the easiest path. In the semilocal functional, the easiest path takes 1.00 eV, and joining hops into one network in all three directions takes 1.25 eV without a size correction, by a calculation that rests partly on structures which only the potential relaxed.", "To the potential this lattice is squeezed, with a mean pressure of 0.9 GPa, which can shift its own values.", "In the supercell the potential has 1.19 eV for the saddle that limits its own easiest path, and on the same structures, with no atom moved, a second potential, PET-OMat, has 0.96 eV."]}, "run_times": {"this_property": ["HSE06 single point (20 atoms, 4 k-points): 13 s on 16 vCPUs (AMD EPYC).", "HSE06 single point, 18 runs (79 atoms, 4 k-points, charged cell): 1.9 to 3.5 min each on 32 vCPUs, summing to 50 min.", "r²SCAN+rVV10 single point (20 atoms, 4 k-points): 10 s on 4 vCPUs (AMD EPYC).", "r²SCAN+rVV10 single point, 21 runs (79 atoms, 4 k-points, charged cell): 22 s to 1.7 min each on 16 vCPUs, summing to 15 min.", "The learned potential PET-MAD, relaxations and nudged elastic bands for a vacancy's hops, then single points of the smaller cell in PET-OMat (79 atoms, at least 11 paths, minima and saddles relaxed again with 319 atoms): 22 min on 16 vCPUs (AMD EPYC).", "The learned potential PET-MAD, finite-difference Hessian to precondition DFT's steps, 7 runs (79 atoms): 52 to 85 s each on 4 vCPUs, summing to 9.1 min.", "Together these used 37 vCPU-hours."]}}